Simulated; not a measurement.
{"property": "capture of carriers at a defect's level", "host": "β-Ga₂O₃", "formula": "Ga2O3", "space_group": "C2/m", "defect": "In on a site of Ga next to a vacancy of O", "symbol": "In_Ga–v_O", "level": "(+2/+1)", "lies_on": "site 2 of Ga's 2 kinds (6 O at a mean 2.00 Å in the crystal) and site 2 of O's 3 kinds (4 Ga at a mean 2.01 Å in the crystal)", "method": "Every value is calculated by DFT, and not measured, in our plane-wave PAW DFT code. Each is under its method's name: the screened hybrid HSE06; DD-r²SCAN, which is r²SCAN with a share of 1/ε∞ = 0.265 of unscreened exact exchange; the middle-range hybrid HISS; or plain r²SCAN, whose gap is too narrow. The cell has 170 sites, on r²SCAN's lattice, with one mean-value k-point and smooth cutoffs centred on 510 eV (HSE06 and HISS) and 540 eV (DD-r²SCAN and r²SCAN). Each charge's start came from a search of many sites, shapes and spins in r²SCAN and HSE06, on an earlier build. HSE06 relaxed those starts. To find two states that a downhill path joins, one charge's structure is then given the other charge and relaxed. Each method relaxed both states at those spins, and followed each along the line through the minima, with closed shells kept unpolarised. Lower electronic states were searched for at both minima's structures, and not at the other points. The points take a looser SCF tolerance than the default, which moved a test's energy by under 0.2 meV. Where the carrier leaves its orbital on the defect, the difference of the two curves is extended as a straight line. Levels have Kumagai and Oba's correction (Phys. Rev. B 89, 195205), and count from that method's own band edges. The ions beyond the cell are added, as a second vibration that a point charge displaces, to the relaxation energies, Huang–Rhys factors, light, barriers and cross-sections. Cross-sections follow Alkauskas, Yan and Van de Walle (Phys. Rev. B 90, 075202), on each method's anharmonic curves. All take HSE06's electron–phonon coupling with the bands within 26 meV of the edge, uncorrected for the cell's charge, and a point charge's Sommerfeld factor at HSE06's harmonic mean mass. That analysis is by our own code. There is no spin–orbit coupling, dispersion term, vibrational entropy or narrowing of the gap by vibrations.", "lab_check": {"result": "This kind missed most of the marks that were set before it was compared with measurements. Only its levels passed. The figures are HSE06's, mostly for Si, Ge and GaN, and no gate oxide or silicon nitride was checked.", "levels": "Passed in HSE06 and DD-r²SCAN, and missed in the other two. 55 of 57 were found, and missed by 0.13 eV on average (10% of the gap), and by up to 0.67. DD-r²SCAN's missed by 0.13, HISS's by 0.18 and r²SCAN's by 0.28. Differences within a host missed by 0.14 eV, which is 90% of their mean size, though those over 0.2 eV had the right sign in 93% of pairs. The only three in oxides (Ga₂O₃ and ZnO) were all about 0.4 eV too shallow (34 to 71% of their depth). HSE06's gaps of GaN and AlN are 8% too narrow, and the other hybrids' 5 to 16% too wide. Oxides' gaps may be further off.", "relaxation_energies": "Missed. 20 were too large by 0.17 eV on average (53% of the measured mean), as an offset and not a factor, and the other hybrids' were larger still. In GaN about 0.07 eV of that comes from how the measured ones are defined. Changes within a host were good to 28%, and those over 0.1 eV had the right sign in 96% of pairs. Ten phonon energies were 37% too low, largely as they leave out the ions beyond the cell.", "light": "Missed. All 16 energies were too low, by 0.45 eV on average (17%; DD-r²SCAN's missed by 12% and HISS's by 11%) and by up to 1.3 in ZnO, though changes over 0.2 eV within a host all had the right sign. Ten widths in GaN were within 11% on average, but their order was unreliable.", "cross_sections": "Missed badly. 30 of 44 got a value. The 16 that release under three times their relaxation energy were off by a median factor of 10, and by up to 10⁵. The other 14 were off by a median factor of about 6,000, and by up to 10¹⁰ or more, nearly all too low, as were all 7 at attractive centres.", "barriers": "Missed. The cross-sections' own had a value for only 11, which missed by 0.02 eV on average, or as much as their size. Of the 16 classical barriers on the curves, 8 were under 0.1 eV, and the rest were 0.12 to 2.3 eV. So a high barrier or a small cross-section here doesn't show that the real capture is slow."}, "known_error": "A random sample, of 69 levels of 25 defects, was repeated in HSE06 in a cell about twice as large, at one k-point. In gaps over 2 eV the levels moved by 0.3% of the gap on average, the relaxation energies by 1.5% of their mean and the barriers by 5% of theirs. In narrower gaps those were 1.3%, 7% and 27%, the last mostly in a few cases. Cross-sections typically moved under twofold, but at worst by over 10⁵ (in Ge). By the later, fuller set of those repeats, about one in nine distances between the minima, and one in seven Huang–Rhys factors, moved by 10% or more. Searching 26 crossings in all coordinates changed their barriers by about 20% of their mean, and lowered 5 by over 0.1 eV. In a small cell, VASP's HSE06 repeated 172 sums of the two relaxation energies to 0.3% of their mean in the wider gaps, and to 0.5% in the narrower. In one more it ended in another electronic state, and was 55% higher. A barrier that rests on an extended curve is rough. Searching 61 defects again, with three times the random moves, found a lower state at 7 of their 183 stable charges (4%).", "definitions": "Q is the mass-weighted distance along the straight line from the higher charge's minimum (x = 0) to the lower's (x = 1). A charge's relaxation energy is its energy at the other's structure above its own minimum. Its phonon energy is from the cell's curvature along Q about that minimum, and its Huang–Rhys factor counts the phonons in its relaxation. A barrier on the curves is the least classical energy at which the two states meet, with the carrier at its band's edge. Tunnelling or a crossing off the line can make a real activation energy far lower, and a repulsive centre's field adds to it. Marcus's is (released − λ)²/4λ, for the mean relaxation energy λ, where the two are within twofold. A capture is inverted if it releases more than the final charge's relaxation energy. Light's energies are vertical ones, between the level and that band's edge. They're given where they lie in the gap and both charges keep the carrier on the defect, and don't show that it glows. A width is at half height, for a Gaussian. It takes one vibration along the line for all those in the cell, and so is narrower than they would give wherever soft and stiff ones both take part. A cross-section is for direct capture by many phonons alone, into one final structure, and is the coefficient over √(3kT/m), with the density-of-states mass. It leaves out capture through excited or hydrogen-like states, other vibrations, Auger capture and light, so a real one can be far larger. The carrier is taken to be in its band, though many oxides trap holes by themselves. A host's atom between the sites, with an empty site beside it, has sometimes just swung aside by about 1 Å, with its bonds whole. A small v is a vacancy.", "notes_with_values_in_HSE06_unless_they_name_another_method": ["In this host HSE06 traps a hole with no defect, about 0.24 eV from its band's edge. So a defect binds one only by as much as its level is deeper than that.", "Some of these results are doubtful; see the notes after them."], "band_gap_eV": {"HSE06": 4.21, "DD-r²SCAN": 5.54, "HISS": 5.39, "r²SCAN": 3.02}, "level_above_valence_band_eV": {"HSE06": 3.49, "DD-r²SCAN": 4.19, "HISS": 4.24, "r²SCAN": 2.53}, "distance_between_the_minima_u½Å": {"HSE06": 4.25, "DD-r²SCAN": 4.29, "HISS": 4.33, "r²SCAN": 4.12}, "longest_move_of_an_atom_Å": {"HSE06": 0.31, "DD-r²SCAN": 0.31, "HISS": 0.32, "r²SCAN": 0.3}, "part_of_each_relaxation_energy_from_ions_beyond_the_cell_eV": 0.3, "states": [{"charge": 2, "net_spin_μB": 0, "structure_in_HSE06": "One Ga lies between the sites, with 4 O at 1.79 to 2.03 Å. One In lies on a 6-fold site of Ga, with 5 O at 2.03 to 2.16 Å. A 4-fold site of Ga is empty, 1.02 Å from the Ga and 3.39 Å from the In. A 4-fold site of O is empty, 2.87 Å from the Ga and 2.14 Å from the In. The two empty sites are 1.87 Å apart. Those two atoms are 4.35 Å apart.", "relaxation_energy_eV": {"HSE06": 1.23, "DD-r²SCAN": 1.32, "HISS": 1.39, "r²SCAN": 1.1}, "phonon_energy_meV": {"HSE06": 21, "DD-r²SCAN": 21, "HISS": 22, "r²SCAN": 20}, "Huang_Rhys_factor": {"HSE06": 49.0, "DD-r²SCAN": 52.0, "HISS": 53.0, "r²SCAN": 44.0}}, {"charge": 1, "net_spin_μB": 1, "structure_in_HSE06": "One In lies on a 6-fold site of Ga, with 5 O at 2.09 to 2.23 Å. A 4-fold site of O is empty, 1.83 Å from the In. Of the host's other atoms, these have drawn together: Ga–Ga from 3.62 to 2.84 Å and Ga–O from 3.30 to 2.09 Å.", "relaxation_is_a_rough_one_from_an_extended_curve_in": "HSE06, DD-r²SCAN, HISS and r²SCAN", "relaxation_energy_eV": {"HSE06": 1.0, "DD-r²SCAN": 1.07, "HISS": 1.12, "r²SCAN": 0.86}, "phonon_energy_meV": {"HSE06": 19, "DD-r²SCAN": 21, "HISS": 21, "r²SCAN": 18}, "Huang_Rhys_factor": {"HSE06": 40.0, "DD-r²SCAN": 40.0, "HISS": 42.0, "r²SCAN": 35.0}}], "electron_capture": {"reaction": "In_Ga–v_O(+2) + e⁻ → In_Ga–v_O(+1)", "centre": "attractive", "energy_released_eV": {"HSE06": 0.72, "DD-r²SCAN": 1.35, "HISS": 1.15, "r²SCAN": 0.49}, "barrier_rests_on_an_extended_curve_in": "HSE06, DD-r²SCAN, HISS and r²SCAN", "barrier_on_the_curves_eV": {"HSE06": 0.02, "DD-r²SCAN": 0.02, "HISS": 0.0, "r²SCAN": 0.04}, "Marcus's_barrier_eV": {"HSE06": 0.03, "DD-r²SCAN": 0.01, "HISS": 0.0, "r²SCAN": 0.06}, "absorbed_light_that_frees_the_carrier_eV": {"HSE06": 1.95, "DD-r²SCAN": 2.68, "HISS": 2.53, "r²SCAN": 1.59}, "doubts_on_the_cross_section": "A value over 1.6e-13 cm² passes what s-wave scattering allows at 300 K, so it only shows that the capture is very fast.", "direct_multiphonon_cross_section_at_300_K_cm²": {"HSE06": 4.8e-12, "DD-r²SCAN": 6.8e-12, "HISS": 1.2e-11, "r²SCAN": 2.2e-12}, "its_range_among_the_hybrids_in_decades": 0.4, "in_HSE06": {"coupling_eV_per_u½Å": 0.18, "coupling_taken_at": "In_Ga–v_O(+1)", "Sommerfeld_factor_at_300_K": 15.0, "coefficient_at_300_K_cm³_per_s": 0.00011, "cross_section_cm²": {"150 K": 9.2e-12, "450 K": 3.2e-12}, "its_activation_energy_near_300_K_eV": -0.03}}, "hole_capture": {"reaction": "In_Ga–v_O(+1) + h⁺ → In_Ga–v_O(+2)", "centre": "repulsive", "energy_released_eV": {"HSE06": 3.49, "DD-r²SCAN": 4.19, "HISS": 4.24, "r²SCAN": 2.53}, "Marcus's_barrier_eV": {"HSE06": 1.26, "DD-r²SCAN": 1.88, "HISS": 1.79, "r²SCAN": 0.61}, "emitted_light_eV": {"HSE06": 2.26, "DD-r²SCAN": 2.87, "HISS": 2.86, "r²SCAN": 1.43}, "its_width_at_0_K_eV": {"HSE06": 0.5, "DD-r²SCAN": 0.51, "HISS": 0.52, "r²SCAN": 0.48}, "doubts_on_the_cross_section": "A point charge overstates the repulsion of so heavy or weakly screened a carrier.", "direct_multiphonon_cross_section_at_300_K_cm²": {"HSE06": "under 1e-24", "DD-r²SCAN": "under 1e-24", "HISS": "under 1e-24", "r²SCAN": "under 1e-24"}, "in_HSE06": {"coupling_eV_per_u½Å": 0.0071, "coupling_taken_at": "In_Ga–v_O(+1)", "Sommerfeld_factor_at_300_K": 1.4e-05}}, "agreement_between_methods": {"the_level_lies": {"in the gap's upper half": "HSE06, DD-r²SCAN, HISS and r²SCAN"}, "the_lower_barrier_on_the_curves_is": {"the electron's": "HSE06, DD-r²SCAN, HISS and r²SCAN"}, "the_electron's_capture_is": {"not inverted": "HSE06 and r²SCAN", "inverted": "DD-r²SCAN and HISS"}, "the_hole's_capture_is": {"inverted": "HSE06, DD-r²SCAN, HISS and r²SCAN"}, "range_of_λ_among_the_hybrids_as_percent_of_its_mean": 11}, "atoms_in_HSE06": {"orbital_that_takes_the_carrier": "By Löwdin's projections at x = 0.5 and one k-point, which can make like atoms differ, it has 23% on In1 (mostly p), 8% on Ga3 (mostly p) and 8% on Ga2 (mostly p), and 11% on the half of the atoms that is furthest from the defect.", "bonds_and_near_distances_that_change_most_Å_from_+2_to_+1": ["Ga1–In1 4.346 → 3.962", "Ga3–In1 3.419 → 3.151", "Ga2–In1 3.411 → 3.147", "O4–In1 2.026 → 2.145", "O8–In1 2.162 → 2.230", "O9–In1 2.165 → 2.231", "Ga5–O9 2.156 → 2.094", "Ga4–O8 2.150 → 2.089", "Ga1–O5 2.034 → 2.086"], "shortest_distances_between_a_vacancy's_neighbours_Å": ["Ga–In 3.41 → 3.15 (3.11 in the perfect crystal)", "Ga–In 3.42 → 3.15 (3.11 in the perfect crystal)", "Ga–Ga 3.41 → 3.29 (3.04 in the perfect crystal)", "Ga–In 4.35 → 3.96 (3.28 in the perfect crystal)", "Ga–Ga 4.52 → 4.35 (3.45 in the perfect crystal)", "Ga–Ga 4.53 → 4.36 (3.45 in the perfect crystal)"], "columns": "atom | place at x = 0, in Å from the defect's middle | move to x = 1, in Å | moments at x = 0 and 1, in μB | Bader charges likewise", "nearest_atoms": ["In1 | -2.39 0.00 0.23 | 0.31 0.00 0.05 | 0.00 0.29 | 1.97 1.59", "Ga1 | 1.81 -0.01 -0.88 | -0.08 0.00 0.08 | 0.00 0.04 | 1.95 1.94", "O1 | 0.57 -0.01 -2.17 | 0.00 0.00 0.01 | 0.00 0.01 | -1.31 -1.32", "O2 | 1.93 -1.55 0.06 | 0.00 -0.03 0.00 | 0.00 0.01 | -1.33 -1.33", "O3 | 1.93 1.53 0.06 | 0.00 0.03 0.00 | 0.00 0.01 | -1.33 -1.33", "O4 | -4.39 -0.01 -0.08 | 0.19 0.00 0.03 | 0.00 0.00 | -1.34 -1.33", "O5 | 3.85 0.00 -0.90 | -0.03 0.00 0.01 | 0.00 0.00 | -1.34 -1.35", "O8 | -2.35 -1.54 1.75 | -0.06 -0.09 0.01 | 0.00 0.06 | -1.32 -1.33", "O9 | -2.36 1.53 1.76 | -0.05 0.10 0.01 | 0.00 0.06 | -1.33 -1.33", "Ga2 | -0.58 1.70 2.57 | -0.01 -0.06 -0.06 | 0.00 0.10 | 2.01 1.93", "Ga3 | -0.57 -1.71 2.57 | -0.02 0.06 -0.06 | 0.00 0.10 | 2.01 1.93", "O10 | -0.81 0.00 3.45 | -0.06 0.00 0.05 | 0.00 0.04 | -1.33 -1.34", "Ga4 | -2.25 -3.10 0.28 | -0.02 0.00 0.01 | 0.00 0.01 | 2.05 2.05", "Ga5 | -2.26 3.10 0.28 | -0.02 0.00 0.01 | 0.00 0.01 | 2.05 2.05", "Ga6 | -5.27 1.56 -0.35 | 0.10 -0.05 0.03 | 0.00 0.00 | 1.99 1.98"]}, "curves_in_HSE06": {"columns": "x | Q in u½Å | the cell's energy in eV above its own minimum, of In_Ga–v_O(+2) | of In_Ga–v_O(+1). Brackets mark a point that the curve leaves out, as one charge's electrons are changing their state there or before it, and a dash one that wasn't obtained.", "points": ["-1.65 | -7.03 | 2.613 | (3.353)", "-1.23 | -5.21 | 1.408 | (2.157)", "-0.81 | -3.43 | 0.603 | (1.343)", "-0.39 | -1.66 | 0.140 | (0.829)", "0.00 | 0.00 | 0.000 | (0.519)", "0.25 | 1.06 | 0.058 | (0.339)", "0.50 | 2.12 | 0.231 | 0.171", "0.75 | 3.19 | 0.522 | 0.047", "1.00 | 4.25 | 0.929 | 0.000", "1.44 | 6.12 | 1.929 | 0.172", "1.81 | 7.70 | 3.038 | 0.615", "2.21 | 9.37 | 4.449 | 1.404", "2.62 | 11.14 | 6.148 | 2.595"]}, "host_crystal": {"primitive_cell_Å": ["0.0000 3.0398 0.0000", "-1.3888 0.0000 5.6410", "6.1283 -1.5199 0.0022"], "supercell_matrix": [[-2, -2, -1], [-4, 1, 0], [1, -1, -2]], "nearest_image_Å": 12.6, "means_over_directions_in_r²SCAN": {"optical_permittivity": 3.78, "static_permittivity": 11.0, "mean_longitudinal_optical_phonon_meV": 80}, "masses_of_one_band_and_valley_in_HSE06": {"electron": {"density_of_states": 0.27, "harmonic_mean": 0.27}, "hole": {"density_of_states": 3.7, "harmonic_mean": 3.6}}}, "notes_on_the_results": {"notes_with_values_in_HSE06_unless_they_name_another_method": ["This In_Ga–v_O(+1) lies 0.39 eV above the lowest that was found at that charge, which lies on site 1 of Ga's 2 kinds (4 O at a mean 1.84 Å in the crystal) and site 1 of O's 3 kinds (3 Ga at a mean 1.91 Å in the crystal). The level between the two charges' lowest states, which needs a change of site, is at 3.10 eV from the valence band's edge.", "In_Ga–v_O(+1) is never the lowest charge (a negative U), by at least 0.50 eV: +2 and 0 are equal at 2.61 eV from the valence band's edge, though their lowest states and its own aren't all on one kind of site.", "In the search for starts this pair at +2 lay above its separated parts at every Fermi level, so there it isn't bound, and would last only while they can't move."]}, "run_times": ["HSE06 relaxation and search for lower electronic states in our DFT code, 4 runs (169 atoms): 23 to 28 s each on one H100.", "HSE06 in our DFT code: both charges' relaxations, the points of both curves, and the searches for lower electronic states (169 atoms): 210 s on one H100.", "HSE06 relaxation of the perfect supercell, and band edges in the primitive cell, in our DFT code (170 atoms): 19 s on one H200.", "HSE06 electron–phonon couplings with the band edges in our DFT code (169 atoms): 154 s on one H100.", "DD-r²SCAN in our DFT code: both charges' relaxations, the points of both curves, and the searches for lower electronic states (169 atoms): 227 s on one H100.", "DD-r²SCAN relaxation of the perfect supercell, and band edges in the primitive cell, in our DFT code (170 atoms): 17 s on one H200.", "HISS in our DFT code: both charges' relaxations, the points of both curves, and the searches for lower electronic states (169 atoms): 247 s on one H100.", "HISS relaxation of the perfect supercell, and band edges in the primitive cell, in our DFT code (170 atoms): 51 s on one H200.", "r²SCAN in our DFT code: both charges' relaxations, the points of both curves, and the searches for lower electronic states (169 atoms): 1,077 s on 32 vCPUs (AMD EPYC 9755).", "r²SCAN relaxation of the perfect supercell, and band edges in the primitive cell, in our DFT code (170 atoms): 20 s on 32 vCPUs (AMD EPYC)."]}